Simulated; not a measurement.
{"formula": "VPt6Al", "space_group": "P4/mmm", "property": "plasma frequency and Fermi velocity", "method": {"name": "r²SCAN", "program": "The DFT code and BoltzTraP2 26.3.1", "known_error": "In our tests on 28 metals, its plasma frequencies missed the measured ones by 13% in the median and were mostly too high, most of all in the magnets Fe and FeSn, at 1.7 and 2.6 times the measured."}, "notes": ["BoltzTraP2 interpolated the bands from 598 irreducible k-points. The sums over the Fermi surface are at 300 K, without spin–orbit coupling. The plasma frequency is Drude's, unscreened. All electrons are taken to have one mean free path λ, which isn't calculated. Correlations that make electrons heavier are left out.", "These are the figures of the magnetic order that is given, and can change much with that order.", "The remaining notes are on the crystal's structure and ground state.", "r²SCAN can give a metal moments that are too large, or that the real one lacks, and can choose the wrong order."], "structure": {"cell": {"a": 3.891, "c": 7.789}, "sites": [["V", "1a", 0, 0, 0], ["Pt", "1c", 0.5, 0.5, 0], ["Pt", "1d", 0.5, 0.5, 0.5], ["Pt", "4i", 0, 0.5, 0.2476], ["Al", "1b", 0, 0, 0.5]], "relaxed_in": "r²SCAN", "starting_structure": "a calculated one from the Alexandria database"}, "values": {"plasma_frequency_eV": 3.58, "rms_fermi_velocity_1e5_m_per_s": 3.46, "resistivity_times_mean_free_path_1e-16_ohm_m2": 14.5, "lowest_plasma_frequency_eV": 2.67, "highest_plasma_frequency_eV": 3.96, "resistivity_times_mean_free_path_along_best_axis_1e-16_ohm_m2": 12.3, "resistivity_times_mean_free_path_along_worst_axis_1e-16_ohm_m2": 22.8}, "ground_state": {"method": "r²SCAN", "program": "dft", "energy_above_hull_meV_per_atom": 0, "magnetic_order": "antiferromagnetic"}, "notes_on_the_results": {"notes": ["The plasma frequency is 3.96 eV in the ab plane and 2.67 along c, with a root mean square of 3.58. On their own k-mesh, these sums have 0.60 states per eV and atom at the Fermi level.", "The resistivity times λ is 12.3 × 10⁻¹⁶ Ω m² in the ab plane and 22.8 along c, with a harmonic mean of 14.5."]}, "run_times": {"this_property": ["r²SCAN single point with band energies, 8 runs (16 atoms, 392 k-points, spin-polarised): from 27 s (bands at 44 k-points) to 77 s (bands at 320 k-points) on 16 vCPUs (AMD EPYC), summing to 7.3 min.", "BoltzTraP2, band interpolation and Boltzmann transport, 4 runs (16 atoms): from 4 s (28 bands, 44 irreducible k-points) to 9 s (30 bands, 598 irreducible k-points) on 4 vCPUs (AMD EPYC), summing to 24 s.", "Together these used 2.0 vCPU-hours."]}}